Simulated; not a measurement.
{"formula": "SrZrO3", "space_group": "Pnma", "property": "cell", "units": {"volume": "Å³ per atom", "a": "Å", "b": "Å", "c": "Å"}, "notes": ["The measured volume is a single paper's, mostly at room temperature, and other papers' can differ from it by 1 or 2%.", "A calculated cell leaves out zero-point and thermal expansion, unless its method names them.", "The starting structure is a measured one from the Crystallography Open Database, with 20 atoms in the primitive cell.", "A method without structure_from relaxed the crystal itself. Its time sums all of its runs on this crystal, with any search of magnetic orders. A method with structure_from starts from that ground state, whose runs its time leaves out, and so does one with relaxed_again_from, which then relaxes the crystal by its own method. Runs on elements and free atoms, which many crystals share, are mostly left out too. Machines differ, so like runs' times can differ severalfold. K-points are counted before symmetry."], "calculated": {"the local density approximation": [{"method": "LDA", "program": "our DFT code", "values": {"volume": 13.3, "a": 5.767, "b": 8.086, "c": 5.705}, "vCPU_hours": 0.084, "longest_run": "Our DFT code, LDA single point (20 atoms, 150 k-points): 12 s on 4 vCPUs (AMD EPYC)"}], "GGAs": [{"method": "BLYP", "program": "our DFT code", "values": {"volume": 14.52, "a": 5.934, "b": 8.33, "c": 5.873}, "vCPU_hours": 0.12, "longest_run": "Our DFT code, BLYP relaxation (20 atoms, 36 k-points, 6 steps): 21 s on 4 vCPUs (Intel Xeon)"}, {"method": "PBE", "program": "VASP 6.6.1", "values": {"volume": 14.13, "a": 5.877, "b": 8.256, "c": 5.823}}, {"method": "PBE", "program": "our DFT code", "values": {"volume": 14.13, "a": 5.877, "b": 8.256, "c": 5.823}, "vCPU_hours": 0.1, "longest_run": "Our DFT code, PBE single point (20 atoms, 150 k-points): 12 s on 4 vCPUs (AMD EPYC)"}, {"method": "PBEsol", "program": "our DFT code", "values": {"volume": 13.66, "a": 5.815, "b": 8.162, "c": 5.758}, "vCPU_hours": 0.12, "longest_run": "Our DFT code, PBEsol single point (20 atoms, 150 k-points): 24 s on 4 vCPUs (Intel Xeon)"}, {"method": "PBEsol", "program": "VASP 6.6.1", "values": {"volume": 13.68, "a": 5.816, "b": 8.165, "c": 5.76}}, {"method": "revPBE", "program": "our DFT code", "values": {"volume": 14.39, "a": 5.913, "b": 8.308, "c": 5.86}, "vCPU_hours": 0.1, "longest_run": "Our DFT code, revPBE single point (20 atoms, 36 k-points, spin-polarised): 26 s on 4 vCPUs (Intel Xeon)"}, {"method": "RPBE", "program": "our DFT code", "values": {"volume": 14.49, "a": 5.926, "b": 8.328, "c": 5.874}, "vCPU_hours": 0.13, "longest_run": "Our DFT code, RPBE single point with band energies (20 atoms, 36 k-points, bands at 73 k-points): 19 s on 16 vCPUs (AMD EPYC)"}], "GGAs with dispersion forces": [{"method": "BEEF-vdW", "program": "VASP 6.6.1", "values": {"volume": 14.27, "a": 5.893, "b": 8.285, "c": 5.846}}, {"method": "optB86b-vdW", "program": "VASP 6.6.1", "values": {"volume": 13.88, "a": 5.84, "b": 8.207, "c": 5.791}}, {"method": "optB88-vdW", "program": "VASP 6.6.1", "values": {"volume": 13.99, "a": 5.857, "b": 8.23, "c": 5.806}}, {"method": "PBE+D3", "program": "our DFT code", "values": {"volume": 13.86, "a": 5.84, "b": 8.203, "c": 5.787}, "vCPU_hours": 0.16, "longest_run": "Our DFT code, PBE+D3 single point (20 atoms, 36 k-points, spin-polarised): 27 s on 4 vCPUs (Intel Xeon)"}, {"method": "rev-vdW-DF2", "program": "VASP 6.6.1", "values": {"volume": 13.91, "a": 5.845, "b": 8.212, "c": 5.794}}, {"method": "revPBE+D3", "program": "our DFT code", "values": {"volume": 13.88, "a": 5.84, "b": 8.208, "c": 5.79}, "vCPU_hours": 0.13, "longest_run": "Our DFT code, revPBE+D3 single point (20 atoms, 36 k-points, spin-polarised): 27 s on 4 vCPUs (Intel Xeon)"}, {"method": "rVV10", "program": "VASP 6.6.1", "values": {"volume": 14.24, "a": 5.893, "b": 8.279, "c": 5.839}}, {"method": "vdW-DF-cx", "program": "VASP 6.6.1", "values": {"volume": 13.77, "a": 5.824, "b": 8.184, "c": 5.776}}, {"method": "vdW-DF2", "program": "VASP 6.6.1", "values": {"volume": 14.72, "a": 5.958, "b": 8.371, "c": 5.902}}, {"method": "vdW-DF3-opt2", "program": "VASP 6.6.1", "values": {"volume": 13.85, "a": 5.837, "b": 8.2, "c": 5.785}}], "meta-GGAs": [{"method": "LAK", "program": "VASP 6.6.1", "values": {"volume": 14.21, "a": 5.887, "b": 8.271, "c": 5.839}}, {"method": "MS2", "program": "VASP 6.6.1", "values": {"volume": 13.85, "a": 5.836, "b": 8.201, "c": 5.785}}, {"method": "revTPSS", "program": "VASP 6.6.1", "values": {"volume": 13.96, "a": 5.85, "b": 8.223, "c": 5.804}}, {"method": "r²SCAN", "program": "our DFT code", "values": {"volume": 13.89, "a": 5.839, "b": 8.209, "c": 5.794}, "vCPU_hours": 0.09, "H100_GPU_hours": 0.00091, "longest_run": "Our DFT code, r²SCAN single point (20 atoms, 36 k-points, spin-polarised): 18 s on 4 vCPUs (Intel Xeon 6975P-C)"}, {"method": "r²SCAN", "program": "VASP 6.6.1", "values": {"volume": 13.89, "a": 5.839, "b": 8.209, "c": 5.794}}, {"method": "r²SCAN", "program": "ABINIT 10.8.3", "values": {"volume": 13.87, "a": 5.836, "b": 8.205, "c": 5.791}}, {"method": "r²SCAN+D3", "program": "our DFT code", "values": {"volume": 13.77, "a": 5.823, "b": 8.185, "c": 5.777}, "vCPU_hours": 0.11, "longest_run": "Our DFT code, r²SCAN+D3 relaxation (20 atoms, 36 k-points, 5 steps): 23 s on 4 vCPUs (Intel Xeon)"}, {"method": "r²SCAN+D4", "program": "our DFT code", "values": {"volume": 13.81, "a": 5.829, "b": 8.193, "c": 5.784}, "vCPU_hours": 0.14, "longest_run": "Our DFT code, r²SCAN+D4 single point (20 atoms, 36 k-points, spin-polarised): 31 s on 4 vCPUs (Intel Xeon)"}, {"method": "r²SCAN+rVV10", "program": "our DFT code", "values": {"volume": 13.77, "a": 5.823, "b": 8.187, "c": 5.779}, "vCPU_hours": 0.11, "longest_run": "Our DFT code, r²SCAN+rVV10 single point with band energies (20 atoms, 36 k-points, bands at 72 k-points): 25 s on 4 vCPUs (Intel Xeon 6975P-C)"}, {"method": "SCAN", "program": "VASP 6.6.1", "values": {"volume": 13.82, "a": 5.834, "b": 8.191, "c": 5.784}}], "hybrid functionals": [{"method": "B3LYP", "program": "our DFT code", "values": {"volume": 14.14, "a": 5.879, "b": 8.259, "c": 5.823}, "vCPU_hours": 0.53, "H100_GPU_hours": 0.00091, "longest_run": "Our DFT code, B3LYP relaxation (20 atoms, 18 k-points, 5 steps): 69 s on 16 vCPUs (Intel Xeon)"}, {"method": "HSE06", "program": "our DFT code", "values": {"volume": 13.79, "a": 5.827, "b": 8.193, "c": 5.779}, "vCPU_hours": 0.36, "H100_GPU_hours": 0.00091, "longest_run": "Our DFT code, HSE06 single point with band energies (20 atoms, 24 k-points, bands at 4 k-points): 29 s on 16 vCPUs (AMD EPYC)"}, {"method": "HSE06", "program": "VASP 6.6.1", "values": {"volume": 13.8, "a": 5.827, "b": 8.193, "c": 5.78}}, {"method": "HSE06+D3", "program": "our DFT code", "values": {"volume": 13.45, "a": 5.777, "b": 8.124, "c": 5.73}, "vCPU_hours": 0.51, "longest_run": "Our DFT code, HSE06+D3 relaxation (20 atoms, 18 k-points, 5 steps): 48 s on 16 vCPUs (AMD EPYC)"}, {"method": "HSEsol", "program": "our DFT code", "values": {"volume": 13.48, "a": 5.785, "b": 8.127, "c": 5.734}, "vCPU_hours": 1.5, "H100_GPU_hours": 0.00091, "longest_run": "Our DFT code, HSEsol relaxation (20 atoms, 18 k-points, 6 steps): 4.3 min on 16 vCPUs (Intel Xeon)"}, {"method": "PBE0", "program": "our DFT code", "values": {"volume": 13.79, "a": 5.827, "b": 8.193, "c": 5.779}, "vCPU_hours": 0.36, "H100_GPU_hours": 0.00091, "longest_run": "Our DFT code, PBE0 single point with band energies (20 atoms, 24 k-points, bands at 4 k-points): 26 s on 16 vCPUs (AMD EPYC)"}, {"method": "r²SCAN0", "program": "our DFT code", "values": {"volume": 13.69, "a": 5.809, "b": 8.171, "c": 5.768}, "vCPU_hours": 0.54, "H100_GPU_hours": 0.00091, "longest_run": "Our DFT code, r²SCAN0 relaxation (20 atoms, 18 k-points, 5 steps): 67 s on 16 vCPUs (Intel Xeon)"}, {"method": "r²SCANh", "program": "our DFT code", "values": {"volume": 13.81, "a": 5.828, "b": 8.193, "c": 5.783}, "vCPU_hours": 0.45, "H100_GPU_hours": 0.00091, "longest_run": "Our DFT code, r²SCANh relaxation (20 atoms, 18 k-points, 4 steps): 46 s on 16 vCPUs (AMD EPYC)"}]}, "without_a_value": [{"methods": ["AM05 in VASP"], "why": "It gave no result. The electrons did not reach self-consistency."}, {"methods": ["r²SCAN-L in VASP"], "why": "Our set-up doesn't run it."}, {"methods": ["OFR2 in VASP"], "why": "Our set-up doesn't run it."}]}